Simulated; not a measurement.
{"formula": "GeVO4", "space_group": "I4_1md", "property": "spontaneous polarisation and its reversal", "method": {"name": "r²SCAN+U (U = 1 eV on V), with a search for a non-polar structure from which the Berry phase could be followed, at 0 K", "program": "The DFT code, with our own scripts for that search", "known_error": "The error of these figures isn't known, since our tests against measurement counted no such run."}, "notes": ["The remaining notes are on the crystal's structure and ground state.", "r²SCAN+U can choose the wrong magnetic order, or give one to a crystal that really has none.", "A U can give moments to a compound with one d electron that really has none, as it does the metal SrVO₃, and VO₂, whose ions really pair."], "caution": "Some of these results are doubtful; see the notes after them.", "values": {"spontaneous_polarisation_μC_per_cm2": null, "switching_barrier_upper_bound_meV_per_atom": null, "polar_well_depth_upper_bound_meV_per_atom": null, "ideal_switching_field_upper_bound_MV_per_cm": null}, "structure": {"cell": {"a": 6.237, "c": 5.897}, "sites": [["Ge", "4a", 0, 0, 0], ["V", "4a", 0, 0, 0.4977], ["O", "8b", 0, 0.1944, 0.2452], ["O", "8b", 0, 0.1993, 0.7611]], "relaxed_in": "r²SCAN+U (U = 1 eV on V)", "starting_structure": "a calculated one from the Alexandria database"}, "ground_state": {"method": "r²SCAN+U", "program": "dft", "energy_above_hull_meV_per_atom": 0, "magnetic_order": "antiferromagnetic"}, "notes_on_the_results": {"notes": ["No polarisation or barrier is given. The reference is a non-polar structure halfway to the reversed crystal, but the electrons' state and its Berry phase couldn't be followed smoothly to it. Each atom is taken straight to a nearby place of its kind in the reversed copy, so routes on which a group turns far, and most on which layers slide, aren't tried.", "Relaxed with its symmetry held, the reference has space group C2/m, and came out 216 meV per atom above the crystal.", "With its own axes and origin, it has a = 9.144 Å, b = 6.361 Å, c = 5.925 Å and beta = 130.22°, with Ge at 4i (0.1351, 0, 0.3836), V at 4i (0.461, 0, 0.2088), O at 4i (0.3104, 0, 0.7763), O at 4i (0.3143, 0, 0.3491) and O at 8j (0.018, 0.2148, 0.77).", "The calculations for this reference didn't settle, so no depth is given for the polar well.", "With a U this crystal's electrons have several states, which weren't searched again in the reference. That could therefore lie lower, so its energy, the well's depth and the field aren't given as values. Where a reference slides back into the crystal, it is relaxed again from a symmetric filling of the orbitals, which can leave it tens of meV per atom too high."]}, "run_times": {"this_property": ["r²SCAN+U relaxation, 6 runs (24 atoms, spin-polarised): from 22 s (192 k-points, 5 steps) to 2.9 min (192 k-points, 11 steps) on 16 vCPUs, summing to 6.7 min.", "r²SCAN+U relaxation (24 atoms, 32 k-points, spin-polarised, 2 steps): 29 s on 4 vCPUs (Intel Xeon 6975P-C).", "r²SCAN+U relaxation (24 atoms, 48 k-points, spin-polarised, 13 steps): 6 s on one H100 GPU.", "r²SCAN+U single point (24 atoms, 160 k-points, spin-polarised): 4 s on one H100 GPU.", "r²SCAN+U single point with band energies (24 atoms, 160 k-points, bands at 105 k-points, spin-polarised): 5 s on one H100 GPU.", "r²SCAN+U single point with band energies (24 atoms, 160 k-points, bands at 36 k-points, spin-polarised): 68 s on 4 vCPUs (AMD EPYC 9R45).", "r²SCAN+U single point with Berry-phase polarisation, 12 runs (24 atoms, 75 k-points, spin-polarised): 1.9 to 13 min each on 4 vCPUs, summing to 62 min.", "r²SCAN+U single point with Berry-phase polarisation (24 atoms, 75 k-points, spin-polarised): 64 s on 16 vCPUs (Intel Xeon).", "Together these used 6.3 vCPU-hours and 14 s of an H100."]}}